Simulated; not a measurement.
{"formula": "MnNpTiO6", "space_group": "P-31c", "property": "band gap", "method": {"name": "HSE06, without phonons or spin–orbit coupling", "program": "dft", "known_error": "We have no test on such magnets, and in our tests on four magnetic dioxides of actinides HSE06 missed the measured gap by 0.3 eV on average."}, "notes": ["The least direct gap is taken within one spin.", "Excitations within a partly filled d shell can absorb light far below this gap.", "Spin–orbit coupling, which is left out, splits a partly filled f shell, and may change this gap markedly.", "The remaining notes are on the crystal's structure and ground state.", "A partly filled 5f shell has several states in r²SCAN, and a calculation can end in one that is up to 0.1 eV per atom above the lowest, with another gap and another ranking of the magnetic orders.", "The ground state's moments on neptunium are the spins alone, without the orbital moments that spin–orbit coupling brings. The real moments on neptunium, and their order, may be quite different, or they may vanish.", "r²SCAN puts the filled 5f levels of neptunium too high and the empty ones too low, so the real gap may be much wider than r²SCAN's, as it was by 1.5 to 2 eV in our tests of three dioxides.", "r²SCAN+U can choose the wrong magnetic order, or give one to a crystal that really has none."], "values": {"band_gap_eV": 2.64, "gap_type": "indirect", "valence_top_at": "M", "conduction_bottom_at": "Γ", "least_direct_gap_eV": 2.75, "least_direct_gap_at": "M", "band_gap_with_spin_orbit_eV": null, "sizes_of_the_largest_moments_within_atomic_spheres_μB": {"Mn": 4.32, "Np": 1.13}}, "structure": {"cell": {"a": 5.326, "c": 9.014}, "sites": [["Mn", "2b", 0, 0, 0], ["Np", "2c", "1/3", "2/3", 0.25], ["Ti", "2d", "2/3", "1/3", 0.25], ["O", "12i", 0.0131, 0.3581, 0.6348]], "relaxed_in": "r²SCAN+U (U = 1.7 eV on Mn and 1.4 eV on Ti)", "starting_structure": "a calculated one from the Alexandria database"}, "ground_state": {"method": "r²SCAN+U", "program": "dft", "energy_above_hull_meV_per_atom": 84, "band_gap_eV": 1.59, "band_gap_with_spin_orbit_eV": 1.55, "magnetic_order": "ferromagnetic"}, "notes_on_the_results": {"notes": ["Both edges belong to the majority spin.", "HSE06 with spin–orbit coupling isn't set up here for magnets. The change that the coupling makes in r²SCAN+U would leave a gap of 2.60 eV, but what it does to this partly filled shell there needn't hold in HSE06."]}, "run_times": {"this_property": ["HSE06 single point with band energies, 2 runs (18 atoms, 48 k-points, bands at 5 k-points, spin-polarised): 3.0 to 3.7 min each on 16 vCPUs (Intel Xeon).", "PBEsol+U single point, 2 runs (18 atoms, 18 k-points, spin-polarised): 8 to 13 s each on 4 vCPUs (Intel Xeon).", "PBEsol+U search for the lowest filling of the orbitals (18 atoms, 18 k-points, spin-polarised, light settings): 2.3 min on 4 vCPUs (Intel Xeon).", "Together these used 2.0 vCPU-hours."]}}